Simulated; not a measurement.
{"formula": "MgHgCd2Se4", "space_group": "I-42m", "property": "Seebeck coefficient against doping and temperature", "of": {"carriers": "holes"}, "method": {"name": "Boltzmann equation at a constant relaxation time, on r²SCAN's bands with spin–orbit coupling and without rVV10", "program": "The DFT code and BoltzTraP2 26.3.1"}, "notes": ["BoltzTraP2 interpolated the bands from 102 k-points that symmetry leaves distinct, and misses further points near the edges by about 1 meV.", "Each mass is that of one parabolic band with as many holes and the same conductivity or Seebeck coefficient.", "The values without an axis are for grains of all orientations side by side.", "While one sign of carrier conducts, the coefficient depends on how the relaxation time changes with energy, and not on its length. The second set of values has scattering in proportion to the density of states, which in doped crystals missed measurements by more, nearly always falling short, and sometimes had the wrong sign.", "Doping only moves the Fermi level in the static crystal's bands, which is crude at 10²¹ per cm³. Phonon drag and polarons are left out, and whether the crystal can be so doped or so heated isn't calculated.", "The remaining notes are on the crystal's structure and ground state.", "Without spin–orbit coupling, a narrow gap in r²SCAN+rVV10 of a compound of Sb, Te, Hg or Tl can be too wide as well as too narrow.", "With spin–orbit coupling a gap in r²SCAN+rVV10 is usually too narrow, so it needn't be nearer the real one than the gap without."], "caution": "Some of these results are doubtful; see the notes after them.", "structure": {"cell": {"a": 6.058, "c": 12.167}, "sites": [["Mg", "2a", 0, 0, 0], ["Hg", "2b", 0, 0, 0.5], ["Cd", "4d", 0, 0.5, 0.25], ["Se", "8i", 0.2424, 0.2424, 0.1233]], "relaxed_in": "r²SCAN+rVV10", "starting_structure": "a calculated one from the Alexandria database"}, "values": {"net_doping_per_cm3": [1e+18, 1e+19, 1e+20, 1e+21], "seebeck_coefficient_microvolt_per_K": {"300 K": [527, 331, 153, 54], "600 K": [633, 435, 246, 105], "900 K": [681, 503, 310, 145]}, "seebeck_coefficient_with_scattering_by_density_of_states_microvolt_per_K": {"300 K": [462, 269, 102, 19], "600 K": [560, 364, 176, 46], "900 K": [141, 416, 230, 75]}, "seebeck_coefficient_by_axis_microvolt_per_K": {"a": {"300 K": [527, 331, 152, 54], "600 K": [632, 435, 246, 105], "900 K": [680, 502, 308, 144]}, "c": {"300 K": [528, 332, 154, 53], "600 K": [634, 436, 247, 106], "900 K": [684, 505, 312, 149]}}, "conductivity_over_relaxation_time_1e18_per_ohm_m_s": {"300 K": [0.032, 0.32, 3.0, 25], "600 K": [0.029, 0.29, 2.8, 25], "900 K": [0.027, 0.26, 2.6, 24]}, "conductivity_over_relaxation_time_by_axis_1e18_per_ohm_m_s": {"a": {"300 K": [0.031, 0.31, 3.0, 25], "600 K": [0.028, 0.28, 2.8, 24], "900 K": [0.026, 0.26, 2.5, 23]}, "c": {"300 K": [0.033, 0.33, 3.1, 26], "600 K": [0.03, 0.3, 2.9, 26], "900 K": [0.028, 0.28, 2.7, 25]}}, "undoped_seebeck_coefficient_microvolt_per_K": {"600 K": -670, "900 K": -438}, "undoped_seebeck_coefficient_with_scattering_by_density_of_states_microvolt_per_K": {"600 K": -874, "900 K": -575}, "undoped_seebeck_coefficient_by_axis_microvolt_per_K": {"a": {"600 K": -677, "900 K": -444}, "c": {"600 K": -657, "900 K": -425}}, "undoped_conductivity_over_relaxation_time_1e18_per_ohm_m_s": {"600 K": 0.00015, "900 K": 0.0087}, "undoped_conductivity_over_relaxation_time_by_axis_1e18_per_ohm_m_s": {"a": {"600 K": 0.00015, "900 K": 0.0088}, "c": {"600 K": 0.00015, "900 K": 0.0086}}, "undoped_carriers_of_each_sign_per_cm3": {"600 K": 670000000000000.0, "900 K": 4.2e+16}, "fermi_level_below_the_valence_band_top_eV": {"300 K": [-0.09, -0.03, 0.05, 0.23], "600 K": [-0.24, -0.12, 0.01, 0.21], "900 K": [-0.42, -0.24, -0.06, 0.19]}, "conductivity_mass_in_electron_masses": {"300 K": [0.89, 0.89, 0.93, 1.1], "600 K": [0.98, 0.98, 1.0, 1.1], "900 K": [1.1, 1.1, 1.1, 1.2]}, "seebeck_mass_in_electron_masses": {"300 K": [1.3, 1.3, 1.4, 1.8], "600 K": [1.5, 1.5, 1.5, 1.9], "900 K": [1.7, 1.7, 1.7, 1.9]}, "highest_power_factor_over_relaxation_time_1e10_W_per_m_K2_s": {"300 K": 7.3, "600 K": 27, "900 K": 50}, "doping_at_that_power_factor_per_cm3": {"300 K": 2e+20, "600 K": 1e+21, "900 K": 1e+21}, "seebeck_coefficient_at_that_power_factor_microvolt_per_K": {"300 K": 114, "600 K": 105, "900 K": 145}, "gap_of_these_bands_eV": 1.06}, "ground_state": {"method": "r²SCAN+rVV10", "program": "dft", "energy_above_hull_meV_per_atom": 18, "magnetic_order": "none"}, "notes_on_the_results": {"notes": ["The undoped crystal's own electrons and holes change the coefficient by 10 μV/K or more up to 10¹⁸ per cm³ at 900 K, and the second set's often at heavier doping and lower temperature too. Those values hang on the gap, and on giving electrons and holes the same relaxation time. r²SCAN usually makes a gap too narrow. HSE06 gives these bands a gap of 1.50 eV.", "The bands have a gap of 1.06 eV, against a gap of 1.16 eV without spin–orbit coupling.", "Within 0.3 eV of their top, the valence bands have maxima at Γ (one valley, shared by 2 bands).", "The undoped values hang on the gap, and the coefficient above all on the assumption that electrons and holes have the same relaxation time. At 600 and 900 K they hold only for a perfect crystal, since a real one's defects can outnumber so few carriers. At 600 K the coefficient can be tens of μV/K off, since the sums count no state over 18 kT from the Fermi level. At 300 K the gap is too wide for the sums to give them.", "The highest power factor is sought among the dopings of 10¹⁷ to 10²¹ per cm³ that give the coefficient the carriers' own sign, and leave the Fermi level within 0.5 eV of the gap. At 600 and 900 K it is still rising at one of those limits."], "on_the_method": {"known_error": "In our only tests with gaps over 1 eV in r²SCAN, on three oxides and TiCoSb, whose gaps reach 2.2 eV, it fell short of all 14 measured coefficients, typically by a third."}}, "run_times": {"this_property": ["r²SCAN single point, 2 runs (8 atoms): 9 s (75 k-points) and 14 s (200 k-points) on 4 vCPUs (AMD EPYC).", "r²SCAN single point with band energies, 2 runs (8 atoms, 75 k-points): 12 s (bands at 3 k-points) and 16 s (bands at 49 k-points) on 4 vCPUs (AMD EPYC).", "r²SCAN+SOC single point with band energies, 4 runs (8 atoms, 75 k-points): from 13 s (bands at 12 k-points) to 31 s (bands at 64 k-points) on 16 vCPUs (AMD EPYC), summing to 83 s.", "BoltzTraP2, band interpolation and Boltzmann transport (8 atoms, 14 bands, 102 irreducible k-points): 8 s on 4 vCPUs (AMD EPYC).", "BoltzTraP2, band interpolation and search for valleys (8 atoms, 14 bands, 102 irreducible k-points): 6 s on 4 vCPUs (AMD EPYC).", "Together these used 26 vCPU-minutes."]}}